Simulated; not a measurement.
{"title": "Dissociative adsorption, on bare Cu(111): BCl₃ dissociates at its bond to Cl", "sort": "dissociative adsorption", "process": "Steps of this sort occur in chemical vapour and atomic layer deposition. These molecules and this surface are one of many combinations that were calculated for comparison, and need not be a working process.", "equation": "BCl₃ → BCl₂* + Cl*", "notation": "A star marks what is bound to the surface.", "surface": "bare Cu(111)", "molecules": ["BCl₃, boron trichloride"], "series": [{"series": "on several surfaces: BCl₃ dissociates at its bond to Cl", "what_changes": "the surface", "here": "bare Cu(111)"}, {"series": "on bare Cu(111): MCl₃ dissociates at its bond to Cl", "what_changes": "the central atom M", "here": "B"}, {"series": "on bare Cu(111): BL₃ dissociates at its bond to L", "what_changes": "the ligand L", "here": "Cl"}], "method": {"slab": "The slab was cut from the bulk crystal, with 4 atomic layers. The lowest 2 are held at the bulk's places. The cell has r²SCAN+rVV10's own lattice constants. For this record DFT relaxed all but the 32 held atoms of the slab's 64 (Cu₆₄), in a periodic cell of 10.07 by 10.07 Å at 120° (0.88 nm²) that is 22.5 Å high.", "dft": "Plane-wave PAW DFT in our DFT code, with a cutoff of 510 eV (around which the plane waves fade out), a 4×4 mesh of k-points shifted from Γ by 0.5 and 0.5 of a step, Gaussian smearing of 0.2 eV and a dipole correction. Each gas is one molecule in a box, at the same cutoff. Structures were converged on r²SCAN+rVV10's own forces, to 0.03 eV/Å unless a doubt says otherwise, by our optimiser, in which a learned potential only chooses the next point. Each energy is then a single point with a search for lower electronic states, magnetic ones included. The values in rev-vdW-DF2 and RPBE are such single points on r²SCAN+rVV10's structures, and not those methods' own minima or saddles. RPBE has no dispersion term, so can put a state that dispersion binds, as it does a large adsorbed molecule, far too high.", "search": "Paths were searched with the potential PET-MAD (PET-MAD-S 1.6, learned from r²SCAN without spin), with D3(BJ) added. From 4 choices of reacting atoms it relaxed 208 poses with the bonds half made, tried to climb from 20 of them to saddles, and drove the bonds from 20 other starts, and found 40 paths, repeats included. The choices were of these sorts: over one Cu atom; with the molecule's B brought to a Cu atom bonded to nine Cu, and its Cl to a Cu atom bonded to nine Cu. A second learned potential made 142 further searches for saddles and relaxed 200 poses of the adsorbed gas. 5 of the lowest paths were then tried in DFT. The record gives one that runs downhill from the gas if there is one, and otherwise the lowest, preferring those without side reactions. Each saddle has a negative curvature in DFT, and was followed down on both sides. A lower path, or another reaction altogether, may exist. Any barrier between the gas and the path's start wasn't searched for in DFT.", "zero_point_terms": "They are harmonic, from the vibrations of 6 atoms at and around the reacting bonds, with all the others held. Each is for r²SCAN+rVV10's own states, and needn't suit a method whose value is between others.", "warnings": "The optimiser's points go through the program's interface for dynamics, which can warn of a trajectory's energy whenever the search jumps to an unrelated structure. A real change of electronic state at a given structure shows against its single point, and is then listed as a doubt."}, "known_errors": ["This sort of step missed our check against measurements. Against 10 barriers from the gas to the dissociation of H₂, CH₄ and NH₃ on elemental metals, derived from experiments, r²SCAN+rVV10 was off by 0.34 eV on average (55% of their mean size), and too low in 9. Of 24 differences over 0.3 eV between those cases, r²SCAN+rVV10 had the right sign in 24, and was off by 0.26 eV (35%) on average. Most of the references are for a rigid face, where ours relaxes. That of H₂ on Ru is on the way in from the gas, where ours is a later saddle. No precursor was checked.", "In 97 random steps of this kind, searched with one potential, a second search with twice the tries found a path more than 0.1 eV lower, or one with no barrier, in 16, where barriers averaged 0.9 eV. Three slower ones hadn't ended, and neither search can find a mechanism that wasn't among its routes.", "On our structures, mostly of non-metals, VASP's single points repeated 133 of r²SCAN+rVV10's barriers to 0.008 eV on average (1% of their mean size), and 159 reaction energies to 0.012 eV (1%). A finer k-mesh moved such values by under 0.01 eV on average (under 1%), and by 0.17 eV at most.", "Energies are electronic ones, extrapolated to no smearing, with no zero-point, thermal or entropy terms and no spin–orbit coupling. They hold for this slab and coverage, and the slab's size wasn't varied for this case."], "reacting_bonds": {"site_and_mechanism": "with the molecule's B brought to a Cu atom bonded to nine Cu, and its Cl to a Cu atom bonded to nine Cu", "bonds_to_break": ["B65–Cl67"], "pairs_that_the_search_drew_together": ["B65–Cu60", "Cl67–Cu59"]}, "outcome": "One saddle was found on the path.", "values": [{"quantity": "barrier", "definition": "The energy of the saddle less that of the path's start.", "eV": {"r²SCAN+rVV10": 0.16, "rev-vdW-DF2": 0.17, "RPBE": 0.2}, "agreement": "The slab's 2 methods with dispersion span 0.01 eV, or 6% of r²SCAN+rVV10's value.", "zero_point_term_to_add_eV": {"r²SCAN+rVV10": -0.02}}, {"quantity": "saddle's energy from the gas", "definition": "The energy of the saddle less that of the reactants apart. It's negative where the saddle lies below the gas's level.", "eV": {"r²SCAN+rVV10": -0.58, "rev-vdW-DF2": -0.16, "RPBE": 1.03}, "agreement": "The slab's 2 methods with dispersion agree on the sign, and span 0.42 eV, or 72% of r²SCAN+rVV10's value. RPBE, without dispersion, has the opposite sign to r²SCAN+rVV10.", "zero_point_term_to_add_eV": {"r²SCAN+rVV10": -0.04}}, {"quantity": "reverse barrier", "definition": "The energy of the saddle less that of the path's end.", "eV": {"r²SCAN+rVV10": 0.44, "rev-vdW-DF2": 0.36, "RPBE": 0.38}, "agreement": "The slab's 2 methods with dispersion span 0.08 eV, or 18% of r²SCAN+rVV10's value.", "zero_point_term_to_add_eV": {"r²SCAN+rVV10": -0.01}}, {"quantity": "largest rise", "definition": "Each method's own largest rise from one state to a later one, between the reactants and the products, among the states that it calculated. In r²SCAN+rVV10 it's from the path's start to the saddle.", "eV": {"r²SCAN+rVV10": 0.16, "rev-vdW-DF2": 0.17, "RPBE": 1.03}, "agreement": "The slab's 2 methods with dispersion span 0.01 eV, or 6% of r²SCAN+rVV10's value.", "zero_point_term_to_add_eV": {"r²SCAN+rVV10": -0.02}}, {"quantity": "adsorption energy", "definition": "The energy of the path's start less that of the reactants apart. It's negative where the gas binds, before it reacts. Only places near the reacting sites were searched.", "eV": {"r²SCAN+rVV10": -0.73, "rev-vdW-DF2": -0.34, "RPBE": 0.83}, "agreement": "The slab's 2 methods with dispersion agree on the sign, and span 0.39 eV, or 53% of r²SCAN+rVV10's value. RPBE, without dispersion, has the opposite sign to r²SCAN+rVV10.", "zero_point_term_to_add_eV": {"r²SCAN+rVV10": -0.02}}, {"quantity": "reaction energy", "definition": "The energy of the path's end less that of the reactants apart. It's negative where the step releases energy. The product is the minimum in which this path ends, and may not be the lowest.", "eV": {"r²SCAN+rVV10": -1.01, "rev-vdW-DF2": -0.52, "RPBE": 0.65}, "agreement": "The slab's 2 methods with dispersion agree on the sign, and span 0.49 eV, or 49% of r²SCAN+rVV10's value. RPBE, without dispersion, has the opposite sign to r²SCAN+rVV10.", "zero_point_term_to_add_eV": {"r²SCAN+rVV10": -0.04}}, {"quantity": "reaction energy to the lowest product found", "definition": "The same equation's energy, to the lowest product of a separate search over sites and conformers, which a learned potential proposed and DFT relaxed. No path to that product was calculated. This case's series take this value. Its route or site, before it relaxed: with the molecule's B brought to a Cu atom bonded to nine Cu, and its Cl to a Cu atom bonded to nine Cu. In it B65 is bonded to Cl68, Cl66, Cu61, Cu64 and Cu49; Cl67 is bonded to Cu54, Cu55 and Cu59.", "eV": {"r²SCAN+rVV10": -1.12, "rev-vdW-DF2": -0.62, "RPBE": 0.57}, "agreement": "The slab's 2 methods with dispersion agree on the sign, and span 0.50 eV, or 45% of r²SCAN+rVV10's value. RPBE, without dispersion, has the opposite sign to r²SCAN+rVV10."}], "rate_constants": {"about": "log₁₀ of rates in s⁻¹ over one saddle at one site, by harmonic transition-state theory. Each takes its method's energies, and r²SCAN+rVV10's quantum vibrations of the atoms that the zero-point terms cover, with those under 50 cm⁻¹ raised to that. The spread is that of the methods with dispersion. It isn't the whole error, since tunnelling, other paths, anharmonic motion and the other atoms' entropy are left out. None is given where a barrier is too low for the theory, or from a molecule that the method binds by under 3kT. They haven't been checked against measurements, and aren't rates of growth or etching.", "tables": [{"of": "From the gas over the saddle. It's for a free site and an ideal gas at 1 Torr, and holds while adsorbed molecules mostly desorb again. None is given where they would mostly fill the site.", "rates": [{"celsius": 100, "log10_per_second": {"r²SCAN+rVV10": null, "rev-vdW-DF2": 3.7, "RPBE": -12.4}}, {"celsius": 200, "log10_per_second": {"r²SCAN+rVV10": null, "rev-vdW-DF2": 3.4, "RPBE": -9.3}}, {"celsius": 300, "log10_per_second": {"r²SCAN+rVV10": null, "rev-vdW-DF2": 3.2, "RPBE": -7.3}}, {"celsius": 400, "log10_per_second": {"r²SCAN+rVV10": null, "rev-vdW-DF2": 3.1, "RPBE": -5.8}}]}, {"of": "From the path's start over the saddle. The molecule can desorb instead, so this doesn't rank gases by how readily they react.", "rates": [{"celsius": 100, "log10_per_second": {"r²SCAN+rVV10": 11.0, "rev-vdW-DF2": 10.7, "RPBE": null}, "spread_in_decades": 0.3}, {"celsius": 200, "log10_per_second": {"r²SCAN+rVV10": 11.4, "rev-vdW-DF2": 11.2, "RPBE": null}, "spread_in_decades": 0.2}, {"celsius": 300, "log10_per_second": {"r²SCAN+rVV10": 11.7, "rev-vdW-DF2": 11.5, "RPBE": null}, "spread_in_decades": 0.2}, {"celsius": 400, "log10_per_second": {"r²SCAN+rVV10": 11.9, "rev-vdW-DF2": 11.7, "RPBE": null}, "spread_in_decades": 0.2}]}, {"of": "Backwards from the path's end over the saddle.", "rates": [{"celsius": 100, "log10_per_second": {"r²SCAN+rVV10": 6.4, "rev-vdW-DF2": 7.5, "RPBE": 7.2}, "spread_in_decades": 1.1}, {"celsius": 200, "log10_per_second": {"r²SCAN+rVV10": 7.7, "rev-vdW-DF2": 8.5, "RPBE": 8.3}, "spread_in_decades": 0.8}, {"celsius": 300, "log10_per_second": {"r²SCAN+rVV10": 8.5, "rev-vdW-DF2": 9.2, "RPBE": 9.0}, "spread_in_decades": 0.7}, {"celsius": 400, "log10_per_second": {"r²SCAN+rVV10": 9.0, "rev-vdW-DF2": 9.6, "RPBE": 9.5}, "spread_in_decades": 0.6}]}]}, "states": {"about": "All of these are r²SCAN+rVV10's, unless a key names another method. An atom's number is its place in the cell, and a bonded neighbour is any atom within about 1.3 times the sum of the covalent radii, which at a saddle can be a mere contact. Energies count from the surface before the step, with any arriving gas far away. An imaginary wavenumber is from DFT's curvature along a direction that the optimiser's model gave, so its size is a lower limit. Where a molecule has no bound empty level, its LUMO is a state of its box. A d band's centre is taken from 10 eV below the Fermi level to 5 eV above. The dipole is the whole cell's, and is positive where its positive end is on top.", "in_order": [{"state": "the surface before the step", "is": "a minimum", "bonded_neighbours_Å": {"Cu59": "9 Cu at 2.50 to 2.52", "Cu60": "9 Cu at 2.50 to 2.52"}, "bader_charges_e": {"Cu59": -0.03, "Cu60": -0.03}, "work_function_eV": 4.93, "d_band_centres_from_the_fermi_level_eV": {"Cu59": -2.64, "Cu60": -2.64}, "dipole_e_Å": 0.0}, {"state": "the arriving gas", "is": "a molecule of BCl₃", "lengths_Å": {"B65–Cl67": 1.74}, "bonded_neighbours_Å": {"B65": "Cl66 1.74, Cl67 1.74, Cl68 1.74", "Cl67": "B65 1.74"}, "bader_charges_e": {"B65": 2.12, "Cl67": -0.71}, "homo_lumo_gap_eV": {"r²SCAN+rVV10": 5.6}}, {"state": "the path's start", "is": "a minimum", "energy_eV": -0.73, "lengths_Å": {"B65–Cl67": 1.87, "B65–Cu60": 2.32, "Cl67–Cu59": 2.47}, "bonded_neighbours_Å": {"Cu59": "Cl67 2.47, 9 Cu at 2.50 to 2.57", "Cu60": "Cl68 2.45, 9 Cu at 2.50 to 2.56", "B65": "Cl67 1.87, Cl68 1.87, Cl66 1.87", "Cl67": "B65 1.87, Cu59 2.47"}, "bader_charges_e": {"Cu59": 0.12, "Cu60": 0.12, "B65": 1.37, "Cl67": -0.66, "sum over the atoms from the gas": -0.61}, "work_function_eV": 4.91, "dipole_e_Å": 0.02, "other_bonds_since_the_reactants": "Cu55–Cl66 and Cu60–Cl68 formed"}, {"state": "the saddle", "is": "a saddle", "energy_eV": -0.58, "lengths_Å": {"B65–Cl67": 2.22, "B65–Cu60": 2.34, "Cl67–Cu59": 2.37}, "imaginary_wavenumber_per_cm": 192, "bonded_neighbours_Å": {"Cu59": "B65 2.11, Cl67 2.37, 9 Cu at 2.47 to 2.58", "Cu60": "9 Cu at 2.48 to 2.57, Cl68 2.61", "B65": "Cl68 1.83, Cl66 1.83, Cl67 2.22, Cu59 2.11", "Cl67": "B65 2.22, Cu59 2.37"}, "bader_charges_e": {"Cu59": 0.11, "Cu60": 0.12, "B65": 1.19, "Cl67": -0.52, "sum over the atoms from the gas": -0.7}, "work_function_eV": 4.95, "dipole_e_Å": 0.0, "other_bonds_since_the_reactants": "Cu55–Cl66 and Cu60–Cl68 formed"}, {"state": "the path's end", "is": "a minimum", "energy_eV": -1.01, "lengths_Å": {"B65–Cl67": 3.29, "B65–Cu60": 2.17, "Cl67–Cu59": 2.44}, "bonded_neighbours_Å": {"Cu59": "B65 2.25, Cl67 2.44, 9 Cu at 2.47 to 2.62", "Cu60": "B65 2.17, 9 Cu at 2.46 to 2.57", "B65": "Cl66 1.80, Cl68 1.80, Cu55 2.17, Cu60 2.17, Cu59 2.25", "Cl67": "Cu63 2.33, Cu58 2.33, Cu59 2.44"}, "bader_charges_e": {"Cu59": 0.16, "Cu60": 0.09, "B65": 1.08, "Cl67": -0.54, "sum over the atoms from the gas": -0.84}, "work_function_eV": 4.98, "dipole_e_Å": -0.01, "other_bonds_since_the_reactants": "Cu55–B65, Cu58–Cl67, Cu59–B65 and Cu63–Cl67 formed"}]}, "structures": {"about": "Positions in Å of the reacting groups and the atoms that hold them, with the vacuum along +z. The slab is periodic in its plane, so two bonded atoms may be printed a cell apart. The minima and saddles are r²SCAN+rVV10's.", "the path's start": "Cu55 5.03 1.46 12.23; Cu58 8.81 -0.73 12.11; Cu59 7.53 1.46 12.23; Cu60 6.29 3.63 12.23; Cu63 10.07 1.46 12.11; B65 6.29 2.18 14.03; Cl66 4.76 1.30 14.66; Cl67 7.81 1.31 14.68; Cl68 6.28 3.94 14.66", "the saddle": "Cu55 5.03 1.47 12.22; Cu58 8.80 -0.74 12.16; Cu59 7.51 1.48 12.15; Cu60 6.28 3.63 12.22; Cu63 10.08 1.47 12.15; B65 6.50 2.05 13.92; Cl66 5.26 1.02 14.78; Cl67 8.40 0.93 14.27; Cl68 6.80 3.63 14.78", "the path's end": "Cu55 5.03 1.49 12.18; Cu58 8.81 -0.78 12.18; Cu59 7.49 1.49 12.28; Cu60 6.26 3.62 12.18; Cu63 10.11 1.49 12.18; B65 6.12 2.28 13.88; Cl66 5.33 1.02 14.88; Cl67 8.97 0.64 14.02; Cl68 6.82 3.60 14.88"}, "run_times": ["search for the step's paths with the learned potential PET-MAD and D3(BJ) (68 atoms): 654 s on 16 vCPUs (Intel Xeon).", "first guesses at the step's saddles with the learned potential PET-MAD and D3(BJ) (68 atoms): 190 s on 16 vCPUs (Intel Xeon).", "searches for saddles and their ends with a learned potential, and not DFT, 3 runs (68 atoms): 5 to 69 s each on one shared H100.", "turning groups about their bonds, with no energies: 2 s on 4 vCPUs (AMD EPYC).", "relaxations with a learned potential, and not DFT, 2 runs (68 atoms): 8 to 27 s each on one shared H100.", "checks of the proposed structures with the learned potential PET-MAD and D3(BJ), 2 runs (68 atoms): 16 to 104 s each on 8 vCPUs (AMD EPYC, Intel Xeon).", "r²SCAN+rVV10 relaxation in our DFT code, with the learned potential PET-MAD choosing the steps, 7 runs (64 to 68 atoms): 60 to 353 s each on 16 vCPUs (AMD EPYC, Intel Xeon).", "r²SCAN+rVV10 single point in our DFT code, with a search for lower electronic states, 10 runs (64 to 68 atoms): 388 to 1,599 s each on 16 vCPUs (AMD EPYC, AMD EPYC 9755, Intel Xeon, Intel Xeon Platinum 8375C).", "r²SCAN+rVV10 relaxation of a molecule in our DFT code, with the learned potential PET-MAD choosing the steps (4 atoms): 14 s on 8 vCPUs (AMD EPYC).", "r²SCAN+rVV10 single point of a molecule in our DFT code, with a search for lower electronic states (4 atoms): 14 s on 8 vCPUs (AMD EPYC).", "r²SCAN+rVV10 search for saddles and their ends in our DFT code, with the learned potential PET-MAD choosing the steps (68 atoms): 3,633 s on 16 vCPUs (Intel Xeon).", "search for the lowest product with the learned potential PET-MAD and D3(BJ) (68 atoms): 198 s on 16 vCPUs (AMD EPYC).", "rev-vdW-DF2 single point in our DFT code, with a search for lower electronic states, 2 runs (64 to 68 atoms): 186 to 520 s each on 16 vCPUs (AMD EPYC, Intel Xeon).", "RPBE single point in our DFT code, with a search for lower electronic states, 2 runs (64 to 68 atoms): 213 to 478 s each on 16 vCPUs (AMD EPYC).", "rev-vdW-DF2 single point of a molecule in our DFT code, with a search for lower electronic states (4 atoms): 19 s on 8 vCPUs (AMD EPYC).", "RPBE single point of a molecule in our DFT code, with a search for lower electronic states (4 atoms): 11 s on 8 vCPUs (AMD EPYC).", "rev-vdW-DF2 single points on 3 structures in our DFT code, with a search for lower electronic states (68 atoms): 962 s on 16 vCPUs (AMD EPYC).", "RPBE single points on 3 structures in our DFT code, with a search for lower electronic states (68 atoms): 1,409 s on 16 vCPUs (Intel Xeon).", "r²SCAN+rVV10 force constants by finite differences in our DFT code, 4 runs (64 to 68 atoms): 257 to 1,854 s each on 16 vCPUs (AMD EPYC, Intel Xeon).", "r²SCAN+rVV10 force constants by finite differences in our DFT code (4 atoms): 71 s on 8 vCPUs (AMD EPYC)."]}